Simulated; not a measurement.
{"formula": "Y2Pt6CuB", "space_group": "R-3m", "property": "optical response and colour of a metal", "method": {"name": "r²SCAN", "program": "dft", "known_error": "In our tests on 21 metals, its reflectance near 633 nm missed the measured one by 4 percentage points in the median, but by 19 to 28 in copper, TiN and AuAl₂, and in an earlier test by 38 in VN."}, "notes": ["The spectrum is that of independent particles, without local fields or spin–orbit coupling. The free electrons' damping isn't calculated, but taken as 0.1 eV. The transitions between bands are smeared by 0.1 eV, and their lifetimes, which would smooth peaks and dips, are left out.", "A reflectance is a flat surface's at normal incidence, and the colour is that of its mirror reflection in daylight. They and ε are means over polarisations. The film is free-standing and has that mean ε, and the sunlight is AM1.5G. The sphere is far smaller than the wavelength, and a value for a range is a mean over photon energy.", "The lowest plasmon is taken as the first energy at which ε₁ rises through zero with an ε₂ under 2, or under 5 if that zero is sharp."], "values": {"unscreened_plasma_energy_of_free_electrons_eV": 3.67, "least_unscreened_plasma_energy_over_polarisations_eV": 3.23, "polarisation_of_plasmon_and_onset": "across c", "lowest_plasmon_eV": null, "interband_onset_eV": null, "reflectance_percent": {"450 nm": 52, "550 nm": 59, "633 nm": 55, "650 nm": 55}, "permittivity_at_633_nm": {"ε1": 2.9, "ε2": 25}, "interband_ε2": {"0.5 eV": 61, "0.75 eV": 41, "1 eV": 26, "1.25 eV": 23, "1.5 eV": 25, "2 eV": 25, "3 eV": 12, "5 eV": 7.4}, "colour_CIELAB": {"L*": 81, "a*": -4, "b*": 5, "C*": 6}, "sunlight_absorbed_by_an_opaque_piece_percent": 43, "daylight_through_a_10_nm_film_percent": 20, "width_of_hyperbolic_range_eV": 0.0, "absorption_of_a_small_sphere_in_water_um2_per_um3": {"400 to 700 nm": 16, "700 to 1350 nm": 5.2}, "mean_interband_ε2_from_800_to_2500_nm": 33}, "structure": {"cell": {"a": 5.518, "c": 19.79}, "sites": [["Y", "6c", 0, 0, 0.2928], ["Pt", "18h", 0.163, 0.837, 0.0998], ["Cu", "3a", 0, 0, 0], ["B", "3b", 0, 0, 0.5]], "relaxed_in": "r²SCAN", "starting_structure": "a calculated one from the Alexandria database"}, "ground_state": {"method": "r²SCAN", "program": "dft", "energy_above_hull_meV_per_atom": 72, "magnetic_order": "none"}, "notes_on_the_results": {"notes": ["The free electrons' plasma energy is 3.67 eV (3.9 across c and 3.2 along c). The plasmon is given for light polarised across c, where the crystal conducts best. That polarisation's ε₁ first rises through zero at 1.07 eV, but with an ε₂ of 24 that is too damped to count as a plasmon. That polarisation has no plasmon up to 24 eV.", "For light polarised across c, the ε₂ of the transitions between bands is already over 1 at 0.3 eV, the lowest energy that is looked at, so no onset is given.", "At 633 nm, depending on the polarisation, it reflects 55% across c and 57% along c, a contrast of 2 points.", "The absorption of a small sphere of it in water has no strong, clear peak between 0.5 and 5 eV, but rises to 57 μm² per μm³ by 5 eV. The sphere's plasmon needs ε₁ near −3.5 and a small ε₂.", "From 4.80 eV to 5.69 eV, ε₁ is negative for one polarisation and positive for another, and that is the widest of several such stretches. But to count as hyperbolic it has to be larger in size than ε₂ in both, and no such range is 0.05 eV wide. Within that stretch it comes nearest at 5.30 eV, where ε is 0.62 + 7.5i across c and −0.59 + 7.5i along c."]}, "run_times": {"this_property": ["r²SCAN single point with independent-particle optics (10 atoms, 432 k-points, 169 bands, k·p interpolation between the k-points): 1.8 min on 4 vCPUs (AMD EPYC)."]}}